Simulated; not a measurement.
{"formula": "Y3PdAu2In3", "space_group": "P-62m", "property": "Mössbauer parameters", "of": {"nucleus": "197Au"}, "method": {"name": "r²SCAN", "program": "dft", "known_error": "Those of linear gold(I) were 11 to 38% too small, and those of square-planar gold(III) up to 1.9 mm/s off, most of all where the measured one is near zero."}, "notes": ["Spin–orbit coupling is left out, which can move the gradients at and beside Au and In. In our tests it moved some heavy elements' by next to nothing, and Bi's in Bi₂Se₃ by over half.", "The line was fitted to shifts from −1.47 to +2.45 mm/s, so one outside that range may be further off."], "values": {"sites": {"Au": {"isomer_shift_mm_per_s": null, "quadrupole_splitting_mm_per_s": 2.56, "Vzz_1e21_V_per_m2": 24.2, "asymmetry": 0, "Vzz_axis": "along c"}}}, "structure": {"cell": {"a": 7.747, "c": 3.873}, "sites": [["Y", "3f", 0.4049, 0, 0], ["Pd", "1a", 0, 0, 0], ["Au", "2d", "1/3", "2/3", 0.5], ["In", "3g", 0.7451, 0, 0.5]], "relaxed_in": "r²SCAN", "starting_structure": "a calculated one from the Open Quantum Materials Database"}, "ground_state": {"method": "r²SCAN", "program": "dft", "energy_above_hull_meV_per_atom": 0, "magnetic_order": "none"}, "notes_on_the_results": {"notes": ["The parameters are for atoms at rest. Velocities are for the γ ray of 77.3 keV. The splitting has the sign of eQVzz, for the ground level's tabulated quadrupole moment Q of +547 mb (Stone, IAEA, INDC(NDS)-0833, 2021).", "At Au the isomer shift comes out as +5.42 mm/s.", "By Löwdin's projections in the DFT code, Au's d orbitals hold 9.55 electrons, and dxy + dx²−y² − (dxz + dyz)/2 − dz² is −0.02, with z along the axis of Vzz. These counts move charge from anions to cations, so they compare only between sites with like neighbours, and to about 0.03 electron. A positive imbalance makes Vzz more positive, but uneven p orbitals, which aren't counted, often outweigh it.", "The isomer shift is against a source in Pt, from the density at the nucleus by a straight line that is fitted to the measured shifts of 12 sites. It misses those by nearly a fifth of their range, so the shift isn't given as a value."]}, "run_times": {"this_property": ["r²SCAN single point with electric field gradients (9 atoms, 2,541 k-points): 59 s on 4 vCPUs (Intel Xeon).", "r²SCAN single point with electric field gradients on a coarser k-mesh as a check (9 atoms, 1,377 k-points): 63 s on 4 vCPUs (Intel Xeon).", "r²SCAN single point (9 atoms, 637 k-points): 41 s on 4 vCPUs (AMD EPYC).", "Together these used 11 vCPU-minutes."]}}